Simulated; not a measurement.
{"material": "amorphous Si₆₀La₂₄B₁₆ oxynitride with 45% N", "nominal_atomic_percent": {"B": 6.48, "La": 9.72, "N": 26.78, "O": 32.73, "Si": 24.3}, "how_its_cells_were_made": "The learned potential PET-MAD-S 1.6 cooled 6 melts of about 101 atoms (starting temperature 4000 to 4400 K) at 110 to 120 K/ps, with its pressure corrected to DFT's, to 45% of their starting temperature, and then to 300 K in a few ps. VASP, in r²SCAN+rVV10 without spin, then relaxed each glass's atoms and volume at 0 K. Springs kept the hot anions from pairing. So fast a quench leaves more disorder than a real glass has, and the composition may really crystallise or unmix.", "cell": "Number 1 of 6. One cell's values scatter about the glass's.", "atoms_in_the_cell": {"B": 7, "La": 10, "N": 27, "O": 33, "Si": 24}, "structure": {"method": "A learned potential's quench, last relaxed in r²SCAN+rVV10 by our DFT code.", "cubic_cell_side_angstrom": 11.035, "positions_angstrom": {"B": [[9.87, 9.4, 4.91], [8.49, 2.07, 9.91], [1.35, 0.15, 10.14], [2.13, 3.85, 8.4], [5.96, 9.19, 1.32], [9.71, 2.27, 7.41], [2.35, 8.36, 8.83]], "La": [[4.25, 6.0, 8.95], [7.09, 3.08, 2.05], [3.86, 1.45, 8.13], [7.2, 3.76, 6.96], [3.46, 8.13, 2.75], [0.82, 3.13, 10.66], [0.22, 6.83, 4.8], [3.56, 0.82, 1.19], [7.06, 8.72, 4.17], [10.55, 7.65, 8.82]], "N": [[9.54, 3.55, 6.83], [2.48, 10.74, 5.42], [0.03, 1.48, 1.26], [0.25, 1.12, 4.11], [2.36, 7.98, 5.28], [1.77, 10.15, 2.64], [4.74, 7.59, 6.94], [5.35, 4.31, 10.81], [6.47, 8.49, 8.38], [1.83, 7.21, 9.58], [4.67, 10.45, 7.11], [10.43, 1.08, 6.93], [7.23, 10.01, 1.19], [10.22, 9.87, 0.97], [5.87, 1.57, 0.19], [9.04, 1.78, 8.64], [4.69, 6.72, 4.39], [0.1, 9.72, 5.55], [11.0, 0.38, 9.78], [1.46, 7.87, 1.26], [2.92, 4.04, 9.6], [5.94, 7.82, 1.72], [0.72, 4.15, 8.45], [8.59, 1.06, 11.0], [1.59, 8.99, 7.81], [9.11, 9.84, 8.19], [2.77, 3.22, 7.24]], "O": [[3.18, 5.62, 6.41], [0.92, 4.48, 5.7], [3.41, 5.97, 0.39], [3.36, 3.66, 4.6], [9.95, 6.37, 10.73], [0.52, 3.53, 2.65], [5.8, 2.68, 8.58], [2.98, 3.17, 1.02], [8.79, 7.77, 1.73], [5.16, 2.25, 2.99], [10.48, 6.13, 6.99], [9.47, 8.28, 4.33], [6.78, 10.67, 9.63], [9.09, 10.59, 4.88], [6.47, 5.74, 7.86], [3.75, 8.68, 9.12], [1.09, 5.28, 0.69], [1.67, 5.86, 3.29], [5.62, 5.11, 2.44], [4.78, 9.86, 1.26], [1.71, 10.22, 0.01], [4.56, 1.39, 5.44], [7.75, 3.21, 10.18], [7.22, 6.38, 3.56], [7.84, 5.53, 1.15], [6.24, 4.28, 4.94], [2.32, 1.08, 9.9], [10.22, 5.74, 2.37], [8.39, 8.6, 10.31], [2.84, 1.38, 3.44], [7.45, 7.46, 6.01], [4.95, 9.9, 4.35], [9.1, 2.47, 2.97]], "Si": [[4.05, 2.27, 4.13], [1.74, 0.22, 3.9], [6.65, 6.35, 1.97], [1.89, 6.7, 0.16], [10.5, 0.35, 5.41], [7.01, 0.31, 0.06], [9.31, 6.33, 1.13], [0.72, 5.08, 2.29], [10.17, 0.44, 0.32], [2.54, 4.18, 5.91], [1.71, 9.33, 6.15], [7.71, 9.45, 9.03], [10.9, 4.53, 7.06], [6.08, 2.96, 10.18], [3.69, 4.26, 0.09], [10.67, 2.12, 2.78], [4.85, 9.02, 7.91], [9.92, 0.25, 8.4], [4.23, 10.76, 5.52], [0.93, 9.47, 1.32], [5.81, 5.55, 4.07], [6.45, 7.24, 7.2], [8.7, 9.1, 0.81], [3.7, 7.03, 5.7]]}}, "density": {"method": "The volume that VASP's r²SCAN+rVV10 gave after the learned potential's quench.", "known_error": "It was 4% from the measured density (root mean square) in 45 oxide glasses and dense films.", "g_per_cm3": 3.76}, "thermal_conductivity": {"method": "Calculated by the harmonic theory of Allen and Feldman, in r²SCAN+rVV10 without spin, by our plane-wave PAW DFT code. That relaxed the cell's atoms again at its volume, to 0.003 eV/Å, and found its force constants by perturbation theory, at 500 eV and Γ. They were interpolated to 4×4×4 wavevectors, with the long-ranged forces of the Born charges. A mode's diffusivity sums its couplings to the others by the heat flux, and we gave that sum's delta function a Gaussian's standard deviation of 1.5 meV, which is four spacings of the lower half of the modes. The modes have Bose–Einstein statistics, and the structure is frozen at every temperature. Anharmonicity, the long free paths of sound waves, any electrons' heat and a film's interfaces are left out.", "known_error": "It usually reads low, and it failed its check on films. For about 55 bulk oxide glasses at room temperature, it gave a median 0.8 of the measured value, and 0.65 to 1.1 for eight in ten. About a quarter of those were measured as diffusivities, which we multiplied by our own heat capacities. For 19 oxide and nitride films the median was 0.8 too, but that range was 0.5 to 1.6, and it predicted the changes between one laboratory's films no better than assuming none. In–Zn and In–Ga–Zn oxides read 0.45 to 0.75, and no oxide of Hf or Zr could be checked. Other temperatures are nearly unchecked, and the cold values can be much lower still, as Si₃N₄'s was at 100 K.", "at_300_k_w_per_m_k": 0.672, "along_x_y_and_z_at_300_k_w_per_m_k": [0.634, 0.764, 0.617], "by_temperature_w_per_m_k": {"100 K": 0.304, "150 K": 0.438, "200 K": 0.539, "250 K": 0.614, "300 K": 0.672, "400 K": 0.75, "500 K": 0.799, "600 K": 0.83}}, "dielectric_response": {"method": "Perturbation theory in r²SCAN+rVV10 by our DFT code, on a shifted 2×2×2 mesh, with the ions' part from the harmonic modes at Γ. One soft mode can dominate that part in a cell.", "known_error": "These weren't themselves checked against measurements. In 356 oxide cells both constants were a median 2% above those of a method in VASP, whose static constant erred by about 25% against measured oxides. That one was 1.6 to 1.8 times too high for five of nine films with much La or Zr, and only 0.4 to 0.6 of the four highest measured constants, those of Nb₂O₅, SrTa₂O₆, LaLuO₃ and a bismuth borate.", "electronic_dielectric_constant": 3.51, "static_dielectric_constant": 9.84, "mean_born_charges_e": {"B": 1.97, "La": 3.98, "N": -2.38, "O": -2.01, "Si": 3.22}}, "run_times": ["r²SCAN+rVV10 relaxation, perturbation theory with a field and Allen–Feldman sums in our DFT code (101 atoms): 453 s on 16 vCPUs (AMD EPYC)."]}